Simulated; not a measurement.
{"formula": "Li3AlH6", "space_group": "R-3", "property": "effective masses", "method": {"name": "r²SCAN without spin–orbit coupling or phonons, as the bare bands' conductivity masses, averaged over each edge's carriers at 300 K", "program": "The DFT code and BoltzTraP2 26.3.1", "known_error": "Our tests don't cover masses that fail their checks, or that are from a gap under 0.1 eV."}, "notes": ["Carrier masses, by BoltzTraP2 on the DFT code's bands in r²SCAN without spin–orbit coupling, whose gap is 4.22 eV. They are averaged over the carriers in all of a band edge's valleys at 300 K, with one relaxation time. Below, k is in the reciprocal axes of the conventional cell. The figures in these notes are only a guide, and aren't given as values.", "The remaining notes are on the crystal's structure and ground state.", "The gap in r²SCAN is typically 20 to 30% too narrow, by our tests."], "caution": "Some of these results are doubtful; see the notes after them.", "values": {"electron_mass_mₑ": null, "hole_mass_mₑ": null}, "structure": {"cell": {"a": 7.984, "c": 9.411}, "sites": [["Li", "18f", 0.0431, 0.2685, 0.2078], ["Al", "3a", 0, 0, 0], ["Al", "3b", 0, 0, 0.5], ["H", "18f", 0.0227, 0.1828, 0.8883], ["H", "18f", 0.027, 0.195, 0.4003]], "relaxed_in": "r²SCAN", "starting_structure": "a measured one, of the deuterated compound, from the Crystallography Open Database"}, "ground_state": {"method": "r²SCAN", "program": "dft", "energy_above_hull_meV_per_atom": 0, "magnetic_order": "none"}, "notes_on_the_results": {"notes": ["Electrons, whose edge lies at a point near k = (0, 0, 0.82): 1.34 mₑ in the ab plane and 0.50 along c, with a harmonic mean of 0.86. Their band comes within 0.02 eV of that edge at a point near k = (0.35, −0.32, 0.74). Their density-of-states mass, with all bands and valleys, is 2.88 mₑ. At the edge's own wavevector, the next band lies 0.86 eV higher. Among the states within 0.1 eV of the edge, that vertical distance falls to about 0.25 eV.", "Holes, whose edge lies at a point near k = (0.86, −0.85, 0.59): 1.31 mₑ in the ab plane and 1.40 along c, with a harmonic mean of 1.34. Their density-of-states mass, with all bands and valleys, is 4.22 mₑ. At the edge's own wavevector, the next band lies 0.10 eV lower. Among the states within 0.1 eV of the edge, that vertical distance falls to zero.", "The interpolation failed our checks on a uniform k-mesh of 320 points, so these masses are from one of 896, with any finer points near the band edges.", "These masses aren't settled, since they fail our usual checks: an interpolated band edge lies 25 meV from the calculated one."]}, "run_times": {"this_property": ["r²SCAN single point with band energies, 14 runs (20 atoms, 54 k-points): from 4 s (bands at 268 k-points) to 57 s (bands at 2,167 k-points) on 16 vCPUs, summing to 2.5 min.", "r²SCAN single point with band energies, 3 runs (20 atoms, 54 k-points): from 5 s (bands at 2 k-points) to 6 s (bands at 33 k-points) on 4 vCPUs (AMD EPYC), summing to 16 s.", "BoltzTraP2, band interpolation and Boltzmann transport (20 atoms, 6 bands, 581 irreducible k-points): 33 s on 4 vCPUs (AMD EPYC).", "BoltzTraP2, band interpolation and Boltzmann transport (20 atoms, 6 bands, 1,831 irreducible k-points): 3.1 min on 32 vCPUs (AMD EPYC).", "Together these used 2.4 vCPU-hours."]}}